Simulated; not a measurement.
{"formula": "ZnNiGaO4", "space_group": "C2/c", "property": "relaxed structure and formation energy", "method": {"name": "r²SCAN+U (U = 2.4 eV on Ni)", "program": "dft", "known_error": "On oxides and halides with a U in our tests, it missed measured formation enthalpies by 0.03 eV per atom and volumes by 1% on average. Its competing phases and elements may have used any of our builds. Put on one zero, their energies agreed within 0.13 meV per atom in nine of ten, but about one magnetic run in fifty ended in another state."}, "notes": ["A learned potential took the relaxation's first steps, and DFT finished it. No distortion of lower symmetry was looked for, except any that an order of spins or orbitals brings, so the crystal may be unstable against one.", "The hull is built from a list of measured and predicted phases of these elements, in the same method. Most of those were relaxed by a learned potential and then loosely by DFT, which in a few left the potential's cell as it was.", "The energies of the metals with a U, and of O₂, F₂ and Cl₂, each have a shift that is fitted to measured formation enthalpies.", "A label such as O1 counts that element's sites, in the structure's order.", "The formation energy is relative to hcp Zn, Ni's fitted energy, α-Ga and O₂'s fitted energy.", "Our list of phases has no other structure of this formula, so none was compared.", "In our tests on oxides, the gap in r²SCAN with a U missed measured ones by 0.5 eV on average, and was about as often too wide as too narrow.", "r²SCAN+U can choose the wrong magnetic order, or give one to a crystal that really has none.", "With a U, an order of the d orbitals can distort a crystal far more than it really does."], "caution": "Some of these results are doubtful; see the notes after them.", "structure": {"cell": {"a": 8.136, "b": 8.109, "c": 5.897, "beta": 133.43}, "sites": [["Zn", "4e", 0, 0.38, 0.25], ["Ni", "4c", 0.25, 0.25, 0], ["Ga", "4a", 0, 0, 0], ["O", "8f", 0.0126, 0.2402, 0.9914], ["O", "8f", 0.2262, 0.0154, 0.9675]], "relaxed_in": "r²SCAN+U (U = 2.4 eV on Ni)", "before_relaxation": {"source": "a calculated one from the Alexandria database", "space_group": "Imma", "cell": {"a": 5.989, "b": 6.011, "c": 8.211}, "sites": [["Zn", "4e", 0, 0.25, 0.6232], ["Ni", "4c", 0.25, 0.25, 0.25], ["Ga", "4a", 0, 0, 0], ["O", "8h", 0, 0.0221, 0.2399], ["O", "8i", 0.2257, 0.25, 0.0133]]}}, "values": {"formation_energy_eV_per_atom": -1.658, "energy_above_hull_meV_per_atom": 2, "band_gap_eV": 0.41, "gap_is_direct": false, "least_direct_gap_eV": 0.7, "density_g_per_cm3": 6.06, "volume_Å3_per_atom": 10.09, "magnetic_order": "antiferromagnetic", "kind_of_order_is_decided_in_this_method": false, "net_moment_μB_per_formula_unit": 0.0, "dimensions_of_bonding": 3, "is_polar": false, "nearest_neighbours_Å": {"Ni–O": 1.9, "Ga–O": 1.95, "Zn–O": 1.96}, "neighbours": {"Zn": "4 O at 1.96 Å [ZnO₄ tetrahedron]", "Ni": "6 O (2 at 1.90, 2 at 1.91 and 2 at 2.11 Å) [NiO₆ octahedron, uneven bonds, angles 84 to 96°]", "Ga": "6 O (2 at 1.95, 2 at 1.98 and 2 at 2.01 Å) [GaO₆ octahedron, angles 82 to 98°]", "O1": "2 Ni at 1.90 and 2.11 Å, 1 Ga at 1.95 Å and 1 Zn at 1.96 Å", "O2": "1 Ni at 1.91 Å, 1 Zn at 1.96 Å and 2 Ga at 1.98 and 2.01 Å"}, "shortest_distances_of_other_pairs_Å": {"Ni–Ga": 2.87, "Ga–Ga": 2.95, "Ni–Ni": 2.96, "Zn–Ni": 3.34, "Zn–Ga": 3.38, "Zn–Zn": 3.53}, "lowest_mixture_of_other_formulas": [{"formula": "ZnGa2O4", "space_group": "Fd-3m", "share_of_atoms": 0.5, "formation_energy_eV_per_atom": -2.097, "structure_is_from": "the Materials Project"}, {"formula": "ZnNi2O4", "space_group": "I4_1/a", "share_of_atoms": 0.5, "formation_energy_eV_per_atom": -1.222, "structure_is_from": "the Materials Project"}], "energy_above_that_mixture_meV_per_atom": 2}, "notes_on_the_results": {"notes": ["The crystal's relaxation began in space group Imma with 14 atoms in the primitive cell, and didn't keep that symmetry.", "Through its 4 O, Zn shares corners with 6 Ni and 6 Ga. Through its 6 O, Ni shares edges with 2 Ni and 4 Ga, and corners with 6 Zn. Through its 6 O, Ga shares edges with 4 Ni and 2 Ga, and corners with 6 Zn.", "The magnetic order is undecided, since the lowest states are too close to rank with confidence.", "The gap depends on the order: in r²SCAN+U and on the same k-points, another state, with a net moment of 1.0 μB per formula unit, has a gap that is 0.14 eV narrower.", "Against the structure on which the magnetic orders were first compared, the lowest one's relaxation strains the crystal by up to 3.0% and shifts atoms by up to 0.07 Å.", "Occupations of the d shells' natural orbitals, out of 1 for each spin, with U = 2.4 eV on Ni: Ni, majority 1.00 × 3, 0.99, 0.61 and minority 1.00 × 3, 0.34, 0.23.", "The electrons with a U may settle in several states, and this is the lowest that a search found in this cell. The orbitals with a U have less symmetry than the starting structure, and the atoms were free to follow.", "The band gap is indirect, from Γ to a point near k = (0.97, 0, −0.26). The least direct gap lies at a point near k = (0.99, 0, −0.73). Here k is in the reciprocal axes of the conventional cell."]}, "run_times": {"relaxation_and_ground_state": ["The learned potential PET-OMat, first guess at the structure, which DFT may not use (14 atoms): 9 s on 4 vCPUs (Intel Xeon).", "r²SCAN+U single point, 14 runs (14 atoms): from 11 s (5×5×5 k-mesh, light settings) to 28 s (4×4×4 k-mesh, spin-polarised) on 4 vCPUs (AMD EPYC), summing to 4.3 min.", "r²SCAN+U single point, 32 runs (spin-polarised): from 10 s (14 atoms, 192 k-points, light settings) to 1.8 min (56 atoms, 150 k-points) on 16 vCPUs (AMD EPYC), summing to 16 min.", "r²SCAN+U search for the lowest filling of the orbitals, 4 runs (spin-polarised, light settings): from 17 s (14 atoms, 16 k-points) to 34 s (28 atoms, 8 k-points) on 4 vCPUs (AMD EPYC), summing to 1.8 min.", "r²SCAN+U relaxation, 12 runs (spin-polarised): from 21 s (14 atoms, 300 k-points, 2 steps) to 5.0 min (28 atoms, 300 k-points, 4 steps) on 16 vCPUs (AMD EPYC), summing to 17 min.", "r²SCAN+U single point with band energies, 3 runs (14 atoms, 300 k-points, spin-polarised): from 34 s (bands at 23 k-points) to 83 s (bands at 455 k-points) on 16 vCPUs (AMD EPYC), summing to 2.5 min.", "Together these used 9.7 vCPU-hours."]}}